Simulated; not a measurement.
{"formula": "Ca(OH)I", "space_group": "C2/m", "property": "effective masses", "method": {"name": "r²SCAN+rVV10 without spin–orbit coupling or phonons, as the bare bands' conductivity masses, averaged over each edge's carriers at 300 K", "program": "The DFT code and BoltzTraP2 26.3.1", "known_error": "In our tests against HSE06 with spin–orbit coupling, r²SCAN's mean masses were 8% off for the electrons of 12 semiconductors and 13% off for the holes of nine, which were mostly too light."}, "notes": ["A carrier's mass is the harmonic mean over directions.", "The distance to the next band is the least at one k-point, among the states within 0.1 eV of the edge.", "Spin–orbit coupling on its heavy atoms can change the masses markedly.", "Coordinates of k are in the reciprocal axes of the conventional cell.", "The remaining notes are on the crystal's structure and ground state.", "The gap in r²SCAN+rVV10 is typically 20 to 30% too narrow, by our tests."], "caution": "The crystal's structure or ground state is in some doubt; see the notes after the results.", "structure": {"cell": {"a": 11.903, "b": 4.137, "c": 7.06, "beta": 108.7}, "sites": [["Ca", "4i", 0.2083, 0, 0.2857], ["O", "4i", 0.3373, 0, 0.6109], ["H", "4i", 0.4211, 0, 0.6266], ["I", "4i", 0.0995, 0, 0.8066]], "relaxed_in": "r²SCAN+rVV10", "starting_structure": "a calculated one, made by putting other elements into a structure from the Materials Project or the Crystallography Open Database and relaxing it with the learned potential PET-OMat"}, "values": {"electron_mass_mₑ": 0.33, "electron_masses_by_direction_mₑ": {"at 7° from c": 0.35, "across that direction": 0.32}, "electron_density_of_states_mass_mₑ": 0.32, "effective_density_of_conduction_states_at_300_K_per_cm3": 4.6e+18, "conduction_bottom_at": "Γ", "distance_to_the_next_conduction_band_eV": 0.99, "hole_mass_mₑ": 1.0, "hole_masses_by_direction_mₑ": {"along b": 0.37, "at 5° from a": 5.5, "at 5° from the normal to the ab plane": 9.9}, "hole_density_of_states_mass_mₑ": 2.2, "effective_density_of_valence_states_at_300_K_per_cm3": 8.3e+19, "valence_top_at": "zone-boundary point k = (1, 0, 0)", "distance_to_the_next_valence_band_eV": 0.25}, "ground_state": {"method": "r²SCAN+rVV10", "program": "dft", "energy_above_hull_meV_per_atom": 0, "magnetic_order": "none"}, "notes_on_the_results": {"notes": ["The remaining notes are on the crystal's structure and ground state.", "The crystal's strongest bonds, judged by their lengths, formed layers before its relaxation, and now form a three-dimensional network."]}, "run_times": {"this_property": ["r²SCAN+rVV10 single point with band energies (8 atoms, 72 k-points, bands at 86 k-points): 10 s on 4 vCPUs (AMD EPYC).", "r²SCAN+rVV10 single point with band energies, 4 runs (8 atoms, 72 k-points): from 5 s (bands at 254 k-points) to 7 s (bands at 320 k-points) on 16 vCPUs, summing to 24 s.", "BoltzTraP2, band interpolation and Boltzmann transport (8 atoms, 4 bands, 594 irreducible k-points): 7 s on 4 vCPUs (AMD EPYC).", "Together these used 7.5 vCPU-minutes."]}}